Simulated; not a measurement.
{"material": "amorphous SiO₂/largely crystalline HfO₂ with an oxide layer of 50% Be and 50% In", "family": "dipole layers between amorphous silica and largely crystalline hafnia", "design": {"dopant": "Be", "codopant": "In", "share": 50}, "added_cations_1e14_per_cm2": {"Be": 3.63, "In": 3.63}, "method": "Learned potentials made this structure. NEP89 quenched the two films, and PET-MAD relaxed them, and then, with every mass set to 25 u, melted the middle of the stack at 5000 K, held it at 3200 K for 4.5 ps, cooled it to 1400 K in 9 ps and then to 100 K, and relaxed it. r²SCAN at 500 eV (PAW, Γ point, dipole correction) then relaxed it for up to 12 steps, towards 0.12 eV/Å. Atoms tagged 0 stayed where the potentials put them, and those tagged 2 moved as one body. The undoped stacks' and crystalline oxides' values were calculated beforehand in the DFT code, with the same PAW files. A threshold shift is the vacuum step of a blank, which is the same stack with a layer of HfO₂, less this stack's.", "check_against_measurements": "This method missed its check: for six elements, differences between mean shifts were 0.32 V off, where 0.25 was allowed and predicting no change gives 0.44. That supports a large change's direction, and not its size. The other quantities are unchecked. No measured shift was compared for Be. No measured shift was compared for In.", "limits": "There is no silicon channel, gate metal or fixed charge, and the layer was put at the interface by hand. The potentials have no explicit long-range electrostatics. PET-MAD's energies favour large dipoles more than r²SCAN's do, so it probably exaggerates differences between layers. The slab's free faces can set its gap. The melt's height is fixed by an assumed volume for each oxide, which the added thickness mostly repeats.", "note": "This is one small glass. Its step scatters from glass to glass by 0.6 to 1.2 V, depending on the layer, so only the mean of many is a prediction. A state's shares are as the DFT code divides it among the atoms, and another division would give other shares.", "zero_of_the_shifts": "The blank only adds HfO₂ to HfO₂, which should shift nothing, yet its vacuum step lies 0.26 ± 0.05 V from that of the stack with no layer, for an unknown cause. So the zero of these shifts is unsure by about that much, and those from the blank were mostly more negative than the measured ones. This layer's mean shift is negative from the blank and positive from the stack with no layer, so the calculation doesn't show which way it moves a threshold.", "threshold_shift_of_all_cells_V": {"mean": -0.078, "standard_error": 0.077, "cells": 125, "mean_from_the_stack_with_no_layer": 0.182}, "r2SCAN": {"vacuum_step_hafnia_less_silica_eV": -2.322, "slab_gap_eV": 3.168, "highest_filled_state_shares": {"Si": 0.03, "O": 0.95, "Hf": 0.0, "In": 0.01, "Be": 0.01}, "lowest_empty_state_shares": {"Si": 0.03, "O": 0.55, "Hf": 0.1, "In": 0.3, "Be": 0.02}, "threshold_shift_V": 0.813, "largest_force_left_eV_per_angstrom": 0.048, "dopants": {"Be": {"effective_coordination_number": 3.33, "oxygen_bond_angstrom": 1.582, "share_of_its_oxygens_on_Si": 0.58, "share_of_its_oxygens_on_Hf": 0.33}, "In": {"effective_coordination_number": 4.64, "oxygen_bond_angstrom": 2.125, "share_of_its_oxygens_on_Si": 0.39, "share_of_its_oxygens_on_Hf": 0.61}}, "Si_O_Si_bridges": 40, "oxygens_on_one_Si": 16, "O_O_bonds": 0}, "structure_from_the_learned_potentials": {"cell_angstrom": [10.5, 10.5, 28.0], "elements": "Si O O O O O O Si O Si O O Si O Si Si O O O O O O O Si O Si Si Si O Si O O Si O Si O O O Si Si O O O O O O Si Si O O O O O O Si Si O O O O O Si Si O O O O Si O Si O Si O Hf Hf O Hf Hf Hf O O Hf Hf O O Hf Hf O Hf O O O O O O O Hf O Hf Hf O O O Hf O O O O O O Hf O O Hf O O O Hf O O O Hf O O O Hf O Hf O O O O O O O Hf Hf O Hf Hf O O O O O In In O O O O O Be In In Be Be O Be O O O", "tags": "000101010101000101100110101010011100000101101001111000110010110010111110122221212221221211212122211112212211221111111222222112211121212112212111111111111111111111", "positions_angstrom": [[4.192, 7.309, 6.206], [10.113, 2.678, 6.882], [5.676, 0.878, 5.084], [2.69, 4.319, 17.318], [7.445, 2.252, 6.589], [2.555, 8.415, 12.946], [2.158, 2.069, 6.36], [5.292, 9.853, 10.958], [2.629, 6.923, 5.978], [1.905, 2.864, 12.488], [1.363, 6.406, 8.306], [2.598, 5.444, 10.384], [7.486, 5.762, 8.54], [6.693, 7.176, 8.427], [5.198, 10.013, 5.903], [8.01, 0.347, 9.696], [8.448, 8.192, 6.339], [7.828, 5.291, 10.064], [9.121, 5.576, 12.594], [10.499, 6.681, 5.939], [5.989, 3.708, 5.216], [4.024, 3.378, 9.674], [2.202, 8.125, 10.269], [3.377, 1.341, 7.156], [3.958, 5.67, 14.451], [1.363, 6.176, 6.679], [9.822, 10.108, 12.205], [5.959, 2.256, 5.966], [3.67, 10.165, 11.254], [1.162, 3.162, 7.042], [6.44, 9.789, 6.924], [7.262, 3.975, 12.242], [1.643, 6.636, 9.904], [0.866, 9.928, 11.693], [8.837, 1.728, 7.186], [5.156, 6.067, 5.846], [8.263, 9.516, 8.742], [6.666, 4.734, 7.586], [5.213, 7.354, 9.044], [0.24, 5.573, 12.358], [4.788, 8.552, 5.3], [5.624, 3.921, 14.309], [4.983, 5.88, 9.652], [4.737, 2.256, 7.066], [6.394, 0.352, 10.164], [1.644, 3.34, 8.597], [6.424, 5.077, 5.992], [5.394, 9.871, 15.312], [1.378, 1.583, 13.364], [8.086, 3.993, 14.885], [0.814, 4.054, 12.336], [8.926, 6.031, 7.857], [8.643, 1.626, 8.794], [3.774, 10.405, 6.572], [7.027, 3.335, 13.71], [7.697, 5.408, 11.674], [4.245, 7.67, 7.803], [7.83, 5.786, 5.491], [5.164, 8.538, 10.058], [1.404, 4.589, 6.355], [0.646, 6.153, 13.862], [2.338, 9.17, 11.552], [8.938, 6.659, 6.346], [8.978, 0.225, 6.574], [8.945, 0.272, 11.011], [2.813, 1.052, 8.653], [0.41, 6.396, 10.98], [2.677, 2.482, 9.516], [2.148, 2.262, 11.02], [4.09, 4.816, 10.473], [6.0, 9.431, 12.33], [8.029, 9.513, 7.132], [5.51, 9.928, 16.988], [9.576, 1.476, 22.49], [4.328, 9.31, 21.389], [0.83, 7.871, 22.913], [6.077, 1.475, 22.49], [7.887, 3.144, 16.87], [9.576, 6.726, 22.488], [4.366, 9.505, 19.204], [2.578, 8.193, 21.096], [7.826, 9.313, 21.392], [2.578, 6.722, 22.486], [0.752, 4.36, 19.214], [0.824, 5.43, 22.855], [0.827, 4.059, 21.387], [9.418, 5.638, 18.801], [7.822, 5.432, 22.862], [2.666, 0.423, 18.761], [1.052, 1.538, 18.978], [7.828, 2.625, 22.916], [6.852, 6.702, 12.093], [6.078, 2.945, 21.1], [0.432, 1.85, 15.683], [7.829, 7.874, 22.916], [4.327, 7.871, 22.914], [7.826, 4.062, 21.39], [6.056, 4.437, 17.079], [7.308, 8.285, 13.222], [4.204, 8.248, 17.415], [0.79, 9.496, 19.249], [2.578, 2.943, 21.095], [4.325, 2.622, 22.914], [0.791, 8.426, 17.357], [7.822, 0.183, 22.864], [9.565, 0.223, 20.905], [4.525, 4.684, 11.966], [0.685, 6.854, 18.663], [0.83, 2.621, 22.914], [2.573, 0.218, 20.904], [2.431, 5.715, 18.731], [9.422, 4.797, 16.878], [5.783, 6.992, 17.104], [4.479, 3.085, 17.745], [4.574, 0.614, 14.76], [2.513, 9.605, 17.244], [9.405, 2.152, 17.839], [0.828, 9.309, 21.388], [9.576, 8.197, 21.1], [6.073, 0.222, 20.904], [0.824, 0.18, 22.857], [4.327, 4.06, 21.387], [2.574, 5.468, 20.903], [7.853, 10.129, 19.155], [4.552, 8.449, 15.248], [6.078, 6.723, 22.489], [6.071, 5.472, 20.902], [6.15, 5.797, 18.741], [10.076, 10.134, 17.04], [7.875, 6.831, 18.857], [4.328, 0.18, 22.86], [4.107, 6.83, 18.913], [6.078, 8.196, 21.101], [4.431, 4.33, 19.272], [9.565, 5.472, 20.903], [6.007, 0.335, 18.756], [9.761, 0.419, 18.872], [9.577, 2.947, 21.1], [2.578, 1.473, 22.487], [9.348, 5.919, 15.071], [4.327, 5.429, 22.859], [6.336, 2.029, 17.694], [7.822, 4.264, 19.116], [2.975, 1.828, 16.985], [10.123, 7.383, 16.1], [0.967, 3.021, 17.501], [2.857, 1.616, 14.916], [9.574, 0.488, 13.597], [3.114, 3.244, 13.527], [2.47, 7.186, 16.709], [7.094, 1.772, 13.59], [8.272, 1.411, 15.83], [9.684, 1.057, 16.366], [5.785, 5.823, 15.362], [2.666, 7.181, 14.5], [0.125, 1.402, 14.213], [4.285, 4.397, 13.449], [7.584, 6.807, 14.745], [7.78, 0.764, 14.484], [9.1, 8.696, 12.608], [4.313, 1.592, 19.116], [6.934, 9.79, 14.732]]}, "structure_after_r2SCAN": {"cell_angstrom": [10.5, 10.5, 28.0], "elements": "Si O O O O O O Si O Si O O Si O Si Si O O O O O O O Si O Si Si Si O Si O O Si O Si O O O Si Si O O O O O O Si Si O O O O O O Si Si O O O O O Si Si O O O O Si O Si O Si O Hf Hf O Hf Hf Hf O O Hf Hf O O Hf Hf O Hf O O O O O O O Hf O Hf Hf O O O Hf O O O O O O Hf O O Hf O O O Hf O O O Hf O O O Hf O Hf O O O O O O O Hf Hf O Hf Hf O O O O O In In O O O O O Be In In Be Be O Be O O O", "tags": "000101010101000101100110101010011100000101101001111000110010110010111110122221212221221211212122211112212211221111111222222112211121212112212111111111111111111111", "positions_angstrom": [[4.192, 7.309, 6.206], [10.113, 2.678, 6.882], [5.676, 0.878, 5.084], [2.754, 4.272, 17.099], [7.445, 2.252, 6.589], [2.454, 8.542, 12.962], [2.158, 2.069, 6.36], [5.271, 9.875, 10.911], [2.629, 6.923, 5.978], [1.865, 2.824, 12.414], [1.363, 6.406, 8.306], [2.601, 5.424, 10.417], [7.486, 5.762, 8.54], [6.693, 7.176, 8.427], [5.198, 10.013, 5.903], [7.974, 0.359, 9.665], [8.448, 8.192, 6.339], [7.846, 5.255, 10.035], [9.104, 5.525, 12.538], [10.499, 6.681, 5.939], [5.989, 3.708, 5.216], [4.048, 3.398, 9.563], [2.226, 8.078, 10.282], [3.377, 1.341, 7.156], [4.017, 5.647, 14.284], [1.363, 6.176, 6.679], [9.806, 10.051, 12.093], [5.959, 2.256, 5.966], [3.65, 10.173, 11.219], [1.162, 3.162, 7.042], [6.44, 9.789, 6.924], [7.212, 3.935, 12.158], [1.652, 6.607, 9.888], [0.83, 9.925, 11.532], [8.837, 1.728, 7.186], [5.156, 6.067, 5.846], [8.263, 9.516, 8.742], [6.666, 4.734, 7.586], [5.213, 7.354, 9.044], [0.217, 5.484, 12.236], [4.788, 8.552, 5.3], [5.567, 3.756, 14.232], [4.984, 5.895, 9.675], [4.737, 2.256, 7.066], [6.356, 0.375, 10.107], [1.644, 3.34, 8.597], [6.424, 5.077, 5.992], [5.451, 9.834, 15.095], [1.386, 1.475, 13.211], [8.035, 3.952, 14.744], [0.706, 3.938, 12.211], [8.926, 6.031, 7.857], [8.643, 1.626, 8.794], [3.774, 10.405, 6.572], [6.984, 3.237, 13.593], [7.67, 5.364, 11.628], [4.245, 7.67, 7.803], [7.83, 5.786, 5.491], [5.144, 8.551, 10.036], [1.404, 4.589, 6.355], [0.704, 6.056, 13.708], [2.318, 9.192, 11.498], [8.938, 6.659, 6.346], [8.978, 0.225, 6.574], [8.883, 0.282, 10.992], [2.813, 1.052, 8.653], [0.369, 6.337, 10.885], [2.708, 2.49, 9.471], [2.234, 2.255, 10.978], [4.098, 4.788, 10.43], [6.006, 9.42, 12.259], [8.029, 9.513, 7.132], [5.538, 9.908, 16.767], [9.64, 1.441, 22.244], [4.392, 9.274, 21.144], [0.894, 7.835, 22.668], [6.141, 1.439, 22.245], [7.926, 3.106, 16.704], [9.64, 6.69, 22.243], [4.419, 9.465, 18.965], [2.642, 8.157, 20.851], [7.89, 9.277, 21.147], [2.642, 6.687, 22.24], [0.82, 4.331, 18.98], [0.888, 5.394, 22.61], [0.891, 4.023, 21.142], [9.493, 5.618, 18.571], [7.886, 5.397, 22.617], [2.727, 0.392, 18.506], [1.115, 1.499, 18.735], [7.892, 2.589, 22.671], [6.813, 6.65, 12.037], [6.142, 2.909, 20.855], [0.452, 1.812, 15.511], [7.893, 7.838, 22.671], [4.391, 7.835, 22.669], [7.89, 4.027, 21.145], [6.117, 4.409, 16.889], [7.327, 8.253, 13.099], [4.268, 8.203, 17.193], [0.851, 9.458, 19.01], [2.642, 2.907, 20.85], [4.389, 2.586, 22.669], [0.839, 8.401, 17.133], [7.886, 0.148, 22.619], [9.629, 0.188, 20.66], [4.541, 4.54, 11.903], [0.731, 6.831, 18.451], [0.894, 2.585, 22.668], [2.637, 0.183, 20.658], [2.495, 5.698, 18.475], [9.521, 4.731, 16.662], [5.846, 6.965, 16.886], [4.535, 3.044, 17.523], [4.637, 0.572, 14.522], [2.558, 9.57, 16.974], [9.452, 2.104, 17.66], [0.892, 9.273, 21.143], [9.64, 8.162, 20.856], [6.137, 0.186, 20.659], [0.888, 0.144, 22.612], [4.391, 4.024, 21.142], [2.638, 5.433, 20.658], [7.907, 10.073, 18.928], [4.624, 8.405, 15.034], [6.142, 6.687, 22.244], [6.135, 5.436, 20.657], [6.207, 5.776, 18.516], [10.115, 10.096, 16.809], [7.941, 6.794, 18.629], [4.392, 0.144, 22.615], [4.18, 6.797, 18.706], [6.142, 8.16, 20.856], [4.494, 4.293, 19.036], [9.629, 5.437, 20.658], [6.064, 0.293, 18.52], [9.816, 0.371, 18.639], [9.641, 2.911, 20.856], [2.642, 1.438, 22.242], [9.388, 5.867, 14.891], [4.391, 5.393, 22.614], [6.389, 1.99, 17.498], [7.898, 4.224, 18.882], [3.033, 1.772, 16.778], [10.191, 7.332, 15.891], [1.005, 3.003, 17.266], [2.886, 1.49, 14.734], [9.578, 0.388, 13.518], [3.002, 3.254, 13.509], [2.535, 7.113, 16.554], [7.144, 1.69, 13.416], [8.301, 1.385, 15.662], [9.709, 1.036, 16.185], [5.858, 5.754, 15.158], [2.69, 7.12, 14.327], [0.148, 1.315, 14.072], [4.254, 4.304, 13.378], [7.64, 6.781, 14.618], [7.866, 0.706, 14.312], [9.114, 8.614, 12.447], [4.37, 1.556, 18.895], [7.014, 9.745, 14.596]]}, "run_times": ["melt and quench of 2 cells with the learned potential PET-MAD, 64 runs (162 atoms): 2,107 to 5,176 s each on 4 vCPUs (AMD EPYC, Intel Xeon).", "r²SCAN relaxation, 128 runs (162 atoms): 114 to 849 s each on 16 vCPUs (AMD EPYC, Intel Xeon).", "HSE06 single point, 4 runs (162 atoms): 663 to 802 s each on 16 vCPUs (Intel Xeon)."]}